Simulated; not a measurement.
{"formula": "Cr2FeN", "space_group": "Cmcm", "property": "electric field gradients and quadrupole couplings", "method": {"name": "r²SCAN", "program": "dft", "known_error": "In our tests on 74 crystals, none a known magnet or with a U, 83 quadrupole couplings lay typically 10% from the measured ones, but small ones can be far off, and in four salts with nearly degenerate d orbitals Fe's Mössbauer splittings were mostly 1.6 to 3 times too large."}, "notes": ["The gradients are for atoms at rest. Vzz is the tensor's principal value of largest size. A coupling is the size of eQVzz/h, for the isotope's tabulated quadrupole moment Q (Stone, IAEA, INDC(NDS)-0833, 2021).", "The gradients are those of the magnetic state, whose order, uneven filling of the orbitals or slight distortion can give a site a gradient or an asymmetry that the structure's symmetry forbids. Where it makes a site's atoms differ, the largest is given. An NQR line leaves out the hyperfine field of that order, which would split it.", "The remaining notes are on the crystal's structure and ground state.", "r²SCAN can give a metal moments that are too large, or that the real one lacks, and can choose the wrong order.", "r²SCAN puts the magnetic metals Cr, Fe and Co too low in energy beside many of their compounds, so this crystal's energy above the hull may be too high."], "caution": "Some of these results are doubtful; see the notes after them.", "structure": {"cell": {"a": 2.702, "b": 4.791, "c": 13.349}, "sites": [["Cr", "8f", 0, 0.3392, 0.0912], ["Fe", "4c", 0, 0.9732, 0.25], ["N", "4a", 0, 0, 0]], "relaxed_in": "r²SCAN", "starting_structure": "a calculated one from the Open Quantum Materials Database"}, "values": {"sites": {"Cr": {"Vzz_1e21_V_per_m2": -0.83, "asymmetry": 0.4, "isotope": "53Cr", "quadrupole_coupling_size_MHz": 2.99, "highest_NQR_line_MHz": 1.54}, "Fe": {"Vzz_1e21_V_per_m2": 3.04, "asymmetry": 0.78}, "N": {"Vzz_1e21_V_per_m2": 0.74, "asymmetry": 0.8, "Vzz_axis": "at 47° to its shortest bond (to Cr)", "isotope": "14N", "quadrupole_coupling_size_MHz": 0.365, "highest_NQR_line_MHz": 0.347}}}, "ground_state": {"method": "r²SCAN", "program": "dft", "energy_above_hull_meV_per_atom": 277, "magnetic_order": "antiferromagnetic"}, "notes_on_the_results": {"notes": ["By Löwdin's projections, N's p orbital along the axis of Vzz holds 1.41 electrons, and the two across it 1.42 each on average. These counts move charge from anions to cations, so they compare only between sites with like neighbours, and to about 0.03 electron. In our tests an imbalance of under 0.2 electron followed the gradient poorly.", "At Cr and Fe, a coarser mesh of k-points may change the gradient by up to a quarter, or by 0.04 × 10²¹ V/m² where it is small.", "Where the asymmetry is near 1, Vzz's sign and axis say little.", "The remaining notes are on the crystal's structure and ground state.", "The crystal's relaxation began in space group P6_3/mmc with 8 atoms in the primitive cell, and didn't keep that symmetry."]}, "run_times": {"this_property": ["r²SCAN single point with electric field gradients, 2 runs (16 atoms, spin-polarised): 43 s (528 k-points) and 85 s (1,080 k-points) on 16 vCPUs (Intel Xeon).", "r²SCAN single point (16 atoms, 528 k-points, spin-polarised): 61 s on 16 vCPUs (Intel Xeon).", "Together these used 50 vCPU-minutes."]}}